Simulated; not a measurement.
{"formula": "CsAgCl2", "space_group": "Cmcm", "property": "doping limits", "method": {"name": "r²SCAN+rVV10 supercells of the charged native defects, at one k-point, corrected for their size, and set against HSE06's band edges", "program": "VASP 6.6.1, with our DFT code for the band edges and the permittivity, and pydefect 0.10.1 for the correction", "known_error": "Where two crystals' limits differed by 0.75 eV or more, the one with the lower value had reached the higher measured carrier density in 26 of 26 p-type pairs, mostly against three oxides, and 36 of 47 n-type ones, and in wide gaps the limits can be too hopeful by 0.7 eV or more."}, "notes": ["The limits are from vacancies of Cs, Ag and Cl; interstitial Cs, Ag and Cl; the antisites Cl on Cs, Cl on Ag, Cs on Cl and Ag on Cl. Net charges are in brackets, with any spin. With its electrons paired, each is taken at its usual charges, or, if it has none, at growing charges of both signs, up to one that is too great for it, and beyond 4 only as far as its ions' full charges lead. Unpaired electrons are tried where one of those states has a level for them. A listed state needn't be the defect's stable one anywhere in the gap, and at a high charge may include carriers that the host traps beside it. The supercell has 48 atoms, and its images lie 11.2 Å apart. There, at one mean-value k-point, away from Γ, VASP relaxed 69 defect structures with PBEsol, and then, with r²SCAN+rVV10, each defect's best at each charge that it held. A relaxation stops, often at its first step in the second functional, once it is predicted to gain under 4 meV more in the first or 8 meV in the second, and that gain is counted. One that runs out of steps may have up to 50 meV left. The size correction (after Kumagai and Oba) uses a static permittivity of 6.0 to 9.3 by axis.", "A limit is the Fermi level at which the first of these native defects costs nothing, and says nothing of whether a dopant dissolves or is shallow. The growth may be as rich in Cl as the element is at 0 K, and isn't limited by the hot gas.", "The remaining notes are on the crystal's structure and ground state.", "r²SCAN+rVV10 puts Cu's and Ag's filled d levels too high, so such a compound's gap is typically 1 to 2 eV too narrow, and can close."], "caution": "Some of these results are doubtful; see the notes after them.", "values": {"host_band_gap_eV": 3.79, "p_type_limit_above_valence_band_eV": null, "n_type_limit_below_conduction_band_eV": 1.88, "growth_for_these_limits": "the best for each doping", "are_only_lower_bounds": true}, "structure": {"cell": {"a": 4.348, "b": 19.109, "c": 5.576}, "sites": [["Cs", "4c", 0, 0.0838, 0.25], ["Ag", "4c", 0, 0.3007, 0.25], ["Cl", "4c", 0, 0.4325, 0.25], ["Cl", "4c", 0, 0.724, 0.25]], "relaxed_in": "r²SCAN+rVV10", "starting_structure": "a measured one from the Crystallography Open Database"}, "ground_state": {"method": "r²SCAN+rVV10", "program": "our DFT code", "energy_above_hull_meV_per_atom": 0, "magnetic_order": "none"}, "notes_on_the_results": {"notes": ["Aligned by the mean electrostatic potential, HSE06's valence-band top lies 0.69 eV below r²SCAN+rVV10's, and its conduction-band bottom 0.35 eV above r²SCAN+rVV10's, whose gap is 2.76 eV with the supercell's settings. The chemical potentials are bounded by the crystal's competing phases, calculated in our DFT code with r²SCAN+rVV10 at 0 K. Any lower form of its own formula is ignored.", "p-type limit: not settled, since the whole cell rearranged around Ag on Cl (2+), which might pin first. The structures that did settle put it at −0.02 eV or more, counted from the valence-band top into the gap. Only with the Fermi level at that value would interstitial Ag (+) cost nothing. This is with chemical potentials, counted from the elements at 0 K, of −3.69 eV for Cs, −0.40 eV for Ag and −0.99 eV for Cl, in equilibrium with solid CsCl from the Materials Project and solid CsAgCl₃ from the Materials Project.", "In that growth, with the Fermi level at the valence-band top, the formation energies, in the order in which the donors would pin it, are 0.02 eV for interstitial Ag (+), 0.08 eV for the Cl vacancy (+), 0.31 eV for Cs on Cl (2+), 0.89 eV for interstitial Cl (+), 1.36 eV for interstitial Cs (+) and 3.43 eV for Ag on Cl (+, spin 1/2). Interstitial Ag (+) has 3 Cl at 2.51 to 2.58 Å and 2 Ag at 2.76 Å.", "n-type limit: 1.88 eV, counted from the conduction-band bottom into the gap. With the Fermi level there, the Ag vacancy (−) costs nothing. This is in the growth that favours n-type doping most, with chemical potentials, counted from the elements at 0 K, of −3.29 eV for Cs, 0.00 eV for Ag and −1.39 eV for Cl, in equilibrium with elemental Ag and solid CsCl from the Materials Project.", "In that growth, with the Fermi level at the conduction-band bottom, the formation energies, in the order in which the acceptors would pin it, are −1.88 eV for the Ag vacancy (−), −1.73 eV for the Cs vacancy (−), −2.72 eV for Cl on Cs (2−), −0.83 eV for interstitial Cl (−), −0.70 eV for the Cl vacancy (−), −0.08 eV for Cl on Ag (−, spin 1/2), 1.66 eV for Ag on Cl (2−) and 1.60 eV for Ag on Cl (−, spin 1/2). Where a defect costs more at a greater charge, by these energies it never takes that charge with the Fermi level in the gap. For Cl on Ag (2−), Cl on Ag (4−), Cs on Cl (2−), Cs on Cl (4−), a lower form of Ag on Cl (2−) and Ag on Cl (4−) there is only a rough estimate from PBEsol, by which each would pin the Fermi level later. Around the Ag vacancy (−), its 5 nearest Cl (at first 2.52 to 2.83 Å away) move about 0.1 Å outwards.", "HSE06 often falls short in a gap this wide. DD-RSH-CAM, a hybrid whose exact exchange follows the crystal's screening in r²SCAN, puts the band edges 5.7 eV apart, by our DFT code and without spin–orbit coupling. With its edges in place of HSE06's, the same defects would give an n-type limit of 2.52 eV. In our tests on four oxides and nitrides, published n-type limits lay within about 0.2 eV of DD-RSH-CAM's, and three p-type ones between the two hybrids'.", "Interstitial Cs (2+), Cl on Cs (2+), Cl on Cs (+), Cl on Ag (2+), Cl on Ag (+), Cs on Cl (4+), Cs on Cl (3+), Ag on Cl (4+) and Ag on Cl (3+) are left out, since each doesn't hold that charge here, and takes electrons from the valence band or from distant atoms. Cl on Cs (4−) and Cl on Cs (3−) are left out, since each doesn't hold that charge here, and gives electrons to the conduction band or to distant atoms. Whether a defect holds a charge was tested only in PBEsol or r²SCAN, so a state that is left out might be held with the Fermi level between r²SCAN's band edge and HSE06's. Ag on Cs wasn't calculated, being neutral at the ions' usual charges. But such an added ion may take another charge, so a limit may be too hopeful."]}, "run_times": {"this_property": ["Our DFT code, r²SCAN single point, 2 runs (8 atoms): 7 s (40 k-points) and 11 s (160 k-points) on 4 vCPUs (AMD EPYC).", "Our DFT code, r²SCAN single point with band energies, 4 runs (8 atoms, 40 k-points): from 6 s (bands at 10 k-points) to 14 s (bands at 76 k-points) on 4 vCPUs (AMD EPYC), summing to 37 s.", "Our DFT code, HSE06 single point with band energies (8 atoms, 48 k-points, bands at 1 k-point): 39 s on 16 vCPUs (Intel Xeon).", "Our DFT code, r²SCAN single point with band energies (8 atoms, 100 k-points, bands at 4 k-points): 12 s on 4 vCPUs (Intel Xeon).", "Our DFT code, r²SCAN DFPT Γ-point phonons, permittivity and Born charges with their ground state (8 atoms, 40 k-points, further k-points of its own for the field's response): 38 s on 16 vCPUs (Intel Xeon).", "pydefect, finite-size charge corrections, 85 runs: 1 to 4 s each on 4 vCPUs, summing to 3.3 min.", "Our DFT code, r²SCAN DFPT permittivity and Born charges with their ground state (8 atoms, 40 k-points, further k-points of its own for the field's response): 31 s on 4 vCPUs (AMD EPYC).", "Our DFT code, RPA@r²SCAN dielectric matrix at one q-point with its ground state (8 atoms, 6 k-points, 966 empty bands, 150 eV screening cutoff): 25 s on 16 vCPUs (Intel Xeon).", "Our DFT code, DD-RSH-CAM single point (8 atoms, 48 k-points): 38 s on 16 vCPUs (Intel Xeon).", "Our DFT code, DD-RSH-CAM's screened stand-in single point with band energies (8 atoms, 48 k-points, bands at 1 k-point): 57 s on 16 vCPUs (Intel Xeon).", "Its runs, timed or not, include those on the perfect crystal, and any on an element, but not those behind its hull of competing phases."]}}